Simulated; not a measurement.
{"formula": "GdAlO3", "space_group": "R-3c", "property": "Mössbauer parameters", "of": {"nucleus": "155Gd"}, "method": {"name": "r²SCAN", "program": "dft", "known_error": "In our tests its isomer shifts missed 17 measured ones by 0.02 mm/s on average, of a range of 0.7."}, "notes": ["The parameters are for atoms at rest. Velocities are for the γ ray of 86.5 keV. The coupling is eQVzz, for the ground level's tabulated quadrupole moment Q of +1270 mb (Stone, IAEA, INDC(NDS)-0833, 2021).", "The isomer shift is against a source in SmPd₃, from the density at the nucleus by a straight line that is fitted to the measured shifts of 17 sites. Thirteen of those sites are in closely related silicides, and none is in an oxide. In our tests on three metals, Vzz was 0.4 to 1.6 times the measured one.", "Spin–orbit coupling is left out, which can move the gradients at and beside Gd. In our tests it moved some heavy elements' by next to nothing, and Bi's in Bi₂Se₃ by over half.", "The gradients are those of the magnetic state, whose order, uneven filling of the orbitals or slight distortion can give a site a gradient or an asymmetry that the structure's symmetry forbids.", "The remaining notes are on the crystal's structure and ground state.", "The gap in r²SCAN is typically 20 to 30% too narrow, by our tests.", "r²SCAN can choose the wrong magnetic order, or give one to a crystal that really has none."], "values": {"sites": {"Gd": {"isomer_shift_mm_per_s": 0.59, "quadrupole_coupling_mm_per_s": 6.13, "Vzz_1e21_V_per_m2": 13.9, "asymmetry": 0, "Vzz_axis": "along c"}}}, "structure": {"cell": {"a": 5.29, "c": 12.74}, "sites": [["Gd", "6a", 0, 0, 0.25], ["Al", "6b", 0, 0, 0], ["O", "18e", 0.4347, 0, 0.25]], "relaxed_in": "r²SCAN", "starting_structure": "a calculated one from the Open Quantum Materials Database"}, "ground_state": {"method": "r²SCAN", "program": "dft", "energy_above_hull_meV_per_atom": 10, "magnetic_order": "antiferromagnetic"}, "notes_on_the_results": {"notes": ["No hyperfine field is given, since in our tests at Eu and Gd its contact part was 3 to 8 times the whole measured field.", "The remaining notes are on the crystal's structure and ground state.", "The crystal lies 10 meV per atom above another structure of this formula, a measured one (COD 2014561) in space group Pnma."]}, "run_times": {"this_property": ["r²SCAN single point with electric field gradients (10 atoms, 7×7×7 k-mesh, spin-polarised): 30 s on 4 vCPUs (AMD EPYC)."]}}